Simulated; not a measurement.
{"fragment": "Ta((CH3)3CN)(HN(CH3)2)(N(CH3)2)2(NH)", "formula": "TaC10H29N5", "face": "ε-TaN(10-11)", "about": "Part of a network of reactions for the thermal atomic layer deposition of TaN on itself. The slab was cut from the crystal at rev-vdW-DF2's lattice (a = 5.210, c = 2.913 Å), and is 9.2 Å thick, with its lowest 58% of atoms held and N outermost. In rev-vdW-DF2 it had the lowest surface energy of 12 endings with the film's own formula, of 4 low-index faces that aren't polar, each in its smallest cell. In rev-vdW-DF2's tests of this slab with Cl, CO and an adatom, a finer k-mesh than the energies' moved an energy of adsorption by up to 0.02 eV (0.7%), a wider cell (where the site was the same) by 0.006 eV (0.3%), and more held layers by 0.03 eV (1.1%), where the percentages are of those energies' mean size. Vibrations are taken on a rigid slab, so by the reduced mass the stretch of a bond to one of its N, other than H's, can be a quarter or more too low. The film is taken to be this form of the crystal, though it may grow in another, or be amorphous.", "method": "Plane-wave PAW DFT. rev-vdW-DF2 made the structures and vibrations, from starts that learned potentials proposed, and r²SCAN+rVV10, optB88-vdW and RPBE are single points on those structures. optB88-vdW is close kin to rev-vdW-DF2, so their agreement shows little, and RPBE has no dispersion, so it binds large fragments too weakly. A star marks what is adsorbed. Each fragment is alone in its cell on a clean face, where a film that grows is crowded and rough. Energies are electronic, with no zero-point energy unless they say so. The slab is Ta84N84, with its lowest 98 atoms held, in a cell of 1.96 nm² by 27.5 Å, with a dipole correction. Its k-mesh is 2×2 shifted for structures and 2×2 shifted for energies, which are extrapolated from a Gaussian smearing of 0.2 eV. Each energy had a search for lower electronic states. rev-vdW-DF2's also tested for a magnet, and the other methods have spin only where it found one. Free molecules and solids were relaxed in rev-vdW-DF2 too, in cells and meshes of their own, and each method has one cutoff for them and the slab. Atoms count as bonded within 1.22 times the sum of their covalent radii plus 0.1 Å, and hollows of different stacking aren't told apart. Wavenumbers are with the slab held still, so by the reduced mass the stretch of a bond to one of its atoms is too low, by up to about half where that atom is much the lighter.", "search": "The learned potential PET-MAD relaxed 112 starts, which were made by docking it at random sites. It then tried 96 changes to the lowest. Another learned potential relaxed 144 more starts. DFT relaxed 4 of the proposed structures.", "known_errors": ["Against 9 binding energies of H, O and small molecules on Ru, Rh and Ir, derived from measurements, the mean absolute error was 0.33 eV (29% of the mean size) in rev-vdW-DF2, 0.49 (43%) in r²SCAN+rVV10, 0.33 (29%) in optB88-vdW and 0.29 (25%) in RPBE. In rev-vdW-DF2, all of them were too strong. RPBE's error is mostly that of NH₃ and two alkanes, which it binds too weakly or not at all. In rev-vdW-DF2, 7 differences between them of over 0.2 eV (0.61 on average) were 25% off, and 100% had the right sign. So rev-vdW-DF2 missed our pass mark (0.2 eV and 25%, with differences under 50% off and 85% right in sign). Trends between faces are barely tested. No measured case had a halogen, a precursor or a large ligand, or was on Mo or a compound.", "In all 26 whole reactions that were checked against tabulated enthalpies (of metal halides, carbonyls and RuO₄), all four methods put the way from the gaseous precursor to the film too far uphill, by a mean 1.6 to 1.9 eV a molecule (47% to 57% of the mean size). Their spread doesn't show this error, and how it's shared among the steps is unknown.", "A random 75 early fragments were searched again, about three times as hard and from another seed. In rev-vdW-DF2 that found a state over 0.1 eV lower (3% of a mean formation energy) in 6 of them, by at most 0.8 eV. The larger ones among them had had about 50 to 65 starts on PET-MAD, where later ones have 112."], "first_starts_that_became_something_else_on_PET-MAD": {"Ta((CH3)3CN)(N(CH3)2)2(NH)* + HN(CH3)2*": 21, "Ta((CH3)3CN)(HN(CH3)2)(N(CH3)2)(NH)* + N(CH3)2*": 13, "Ta((CH3)3CN)(N(CH3)2)(NH)* + HN(CH3)2* + N(CH3)2*": 11, "Ta((CH3)3CN)(N(CH3)2)2* + HN(CH3)2* + NH*": 2, "others": 2}, "formation_energy_eV": {"reaction": "Ta(solid) + 10 CH4(g) + 5 NH3(g) → Ta((CH3)3CN)(HN(CH3)2)(N(CH3)2)2(NH)* + 13 H2(g)", "rev-vdW-DF2": 2.86, "r²SCAN+rVV10": 3.32, "optB88-vdW": 2.23, "RPBE": 8.61, "range": "6.38 eV, 150% of their mean size (1.09 eV without RPBE)", "signs": "agree"}, "in_rev-vdW-DF2": {"bonded": "Ta to 1 N and 2 Ta; N to 1 Ta (×2); H to 1 Ta; N to 2 Ta", "bonds_to_the_slab_Å": {"Ta1–N(s)": [2.26], "Ta1–Ta(s)": [2.98, 3.27], "N30–Ta(s)": [2.31], "N39–Ta(s)": [2.41], "H42–Ta(s)": [2.25], "N44–Ta(s)": [2.18, 2.18]}, "own_bonds_Å": {"C2–C6": 1.54, "C6–C7": 1.54, "C6–C11": 1.54, "Ta1–N15": 1.81, "C6–N15": 1.44, "Ta1–N20": 2.42, "C16–N20": 1.48, "N20–C22": 1.49, "Ta1–N30": 2.23, "C26–N30": 1.46, "N30–C31": 1.48, "Ta1–N39": 2.17, "C35–N39": 1.47, "N39–C40": 1.46, "C40–H42": 1.15, "Ta1–N44": 2.06}, "bader_charge_e": -0.65, "bader_charges_e": {"Ta1": 2.42, "C2": 0.03, "C6": 0.41, "C7": 0.03, "C11": 0.01, "N15": -1.19, "C16": 0.3, "N20": -1.02, "C22": 0.28, "C26": 0.3, "N30": -1.17, "C31": 0.3, "C35": 0.26, "N39": -1.17, "C40": 0.23, "N44": -1.42}, "work_function_eV": {"clean": 4.27, "with_it": 3.15}, "d_band_centre_of_the_bonded_atoms_when_clean_eV": 0.9, "largest_move_of_a_slab_atom_Å": 0.2, "wavenumbers_cm-1": "42 46 51 69 72 84 91 113 118 127 132 158 172 178 186 196 198 217 223 226 232 238 252 261 269 278 282 286 290 294 304 330 347 356 359 376 385 399 421 430 466 498 505 532 541 572 624 692 786 832 870 889 891 904 912 925 982 1003 1008 1010 1018 1025 1039 1050 1064 1094 1096 1101 1118 1119 1123 1184 1190 1193 1198 1215 1239 1243 1318 1335 1336 1367 1371 1373 1375 1389 1400 1407 1410 1417 1421 1427 1427 1432 1435 1438 1442 1446 1447 1449 1453 1461 1462 1464 1469 1499 2382 2797 2862 2866 2893 2900 2914 2922 2922 2926 2933 2938 2945 2955 2966 2978 2990 2998 3003 3006 3009 3013 3016 3018 3018 3034 3066 3332 3339", "poses_and_their_eV_above_it_on_the_structures_mesh": [["Ta to 1 N and 2 Ta; N to 1 Ta (×2); H to 1 Ta; N to 2 Ta", 0.0], ["Ta to 4 Ta; N to 1 Ta (×2); N to 2 Ta", 0.06], ["Ta to 1 N and 2 Ta; N to 1 Ta (×2); H to 1 Ta; N to 2 Ta", 0.07], ["Ta to 1 N and 2 Ta; N to 1 Ta; H to 1 Ta; N to 2 Ta", 0.36]], "structure_Å": "Ta1 0.00 0.00 2.00; C2 2.66 -1.05 4.92; H3 3.39 -0.85 4.12; H4 2.39 -0.10 5.40; H5 3.14 -1.70 5.67; C6 1.40 -1.74 4.34; C7 0.44 -2.09 5.49; H8 0.15 -1.19 6.05; H9 -0.46 -2.57 5.10; H10 0.93 -2.79 6.20; C11 1.83 -3.02 3.61; H12 2.48 -2.78 2.75; H13 2.37 -3.70 4.28; H14 0.94 -3.56 3.23; N15 0.75 -0.86 3.41; C16 -0.60 1.81 4.72; H17 -1.32 2.26 5.43; H18 -0.17 0.90 5.15; H19 0.20 2.53 4.54; N20 -1.27 1.48 3.44; H21 -1.96 0.76 3.67; C22 -2.03 2.65 2.93; H23 -2.90 2.86 3.57; H24 -1.38 3.53 2.94; H25 -2.37 2.47 1.90; C26 -3.24 -0.45 2.14; H27 -3.33 0.57 1.74; H28 -3.39 -0.44 3.24; H29 -4.09 -1.04 1.74; N30 -1.96 -1.05 1.79; C31 -1.99 -2.42 2.35; H32 -1.07 -2.98 2.11; H33 -2.84 -2.99 1.94; H34 -2.08 -2.38 3.45; C35 2.80 1.32 2.07; H36 2.80 1.35 3.18; H37 3.51 2.10 1.72; H38 3.15 0.31 1.78; N39 1.45 1.55 1.54; C40 1.06 2.95 1.74; H41 1.13 3.26 2.80; H42 1.83 3.61 1.20; H43 0.03 3.11 1.40; N44 0.49 -1.46 0.64; H45 0.67 -2.32 1.16; Ta(s) 1.12 1.22 -0.82; Ta(s) -1.36 -1.04 -0.44; N(s) -0.75 0.88 0.07; Ta(s) 0.85 4.64 -0.55; Ta(s) 1.52 -1.99 -1.21"}, "run_times": ["a search for a fragment's poses with the learned potential PET-MAD (213 atoms): 2,536 s on 16 vCPUs (AMD EPYC).", "relaxations with a learned potential, and not DFT (213 atoms): 45 s on one shared H100.", "rev-vdW-DF2 relaxation of a slab, 5 runs (168 to 213 atoms): 202 to 7,461 s each on 16 vCPUs (AMD EPYC, Intel Xeon).", "a run of the DFT code that needed more memory, 3 runs (168 to 213 atoms): 312 to 1,224 s each on 16 vCPUs (AMD EPYC, Intel Xeon).", "rev-vdW-DF2 single point on a slab, with a search for lower electronic states, 3 runs (168 to 213 atoms): 536 to 890 s each on 32 vCPUs (AMD EPYC).", "r²SCAN+rVV10 single point on a slab, with a search for lower electronic states, 2 runs (168 to 213 atoms): 1,000 to 1,310 s each on 16 vCPUs (Intel Xeon).", "optB88-vdW single point on a slab, with a search for lower electronic states, 2 runs (168 to 213 atoms): 302 to 496 s each on 16 vCPUs (Intel Xeon).", "RPBE single point on a slab, with a search for lower electronic states, 2 runs (168 to 213 atoms): 222 to 431 s each on 16 vCPUs (AMD EPYC, Intel Xeon).", "rev-vdW-DF2 single point on a slab, with a search for lower electronic states (168 atoms): 192 s on 16 vCPUs (AMD EPYC).", "rev-vdW-DF2 force constants of an adsorbate by finite differences in the DFT code, 8 runs (213 atoms): 3,121 to 9,659 s each on 16 vCPUs (AMD EPYC, Intel Xeon)."]}